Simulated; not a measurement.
{"formula": "Ca3SiN3F", "space_group": "C2/c", "property": "surface energy and band edges", "of": {"face": "(0 1 0)", "termination": "2 Ca, with 2 N at 0.47 Å beneath it as cut"}, "method": {"name": "r²SCAN on a slab, with HSE06 for the band edges that are marked so", "program": "dft", "known_error": "In our tests on ten faces, ionisation energies were on average 0.4 eV off in HSE06 and 0.8 in r²SCAN, and up to 1.1 and 1.7 too low (MgO), and seven faces' affinities 0.3 and 0.4 eV off on average, and up to 0.9 and 1.2; the surface energy is untested."}, "notes": ["The band edges are the crystal's own, and leave out the face's states in the gap.", "The cut isn't flat, but goes round some atoms.", "The cut breaks 14.2 Ca–N (2.37 to 2.74 Å) and 4.7 Ca–F (2.33 Å) bonds per nm², for the two new faces together.", "The slab is bare and stoichiometric. A learned potential (PET-OMat) chose its cut and starting positions, from which r²SCAN relaxed it, with its middle held. A reconstruction may have been missed.", "The remaining notes are on the crystal's structure and ground state.", "The gap in r²SCAN is typically 20 to 30% too narrow, by our tests."], "caution": "Some of these results are doubtful; see the notes after them.", "values": {"surface_energy_J_per_m2": 0.97, "ionisation_energy_eV": 2.51, "electron_affinity_eV": -0.46, "ionisation_energy_hse06_eV": 2.9, "electron_affinity_hse06_eV": -0.74, "gap_at_face_eV": 1.6, "empty_surface_states_below_conduction_bottom_eV": 1.37, "tensile_surface_stress_averaged_over_directions_N_per_m": 1.3, "outer_atoms_move_out_from_slab_middle_A": {"Ca": -0.28}}, "structure": {"cell": {"a": 5.193, "b": 10.361, "c": 16.271, "beta": 91.38}, "sites": [["Ca", "8f", 0.2343, 0.0131, 0.312], ["Ca", "8f", 0.2355, 0.311, 0.8725], ["Ca", "8f", 0.2433, 0.3954, 0.4757], ["Si", "8f", 0.2357, 0.305, 0.3107], ["N", "4e", 0, 0.23, 0.25], ["N", "4e", 0, 0.7963, 0.25], ["N", "8f", 0.1957, 0.4681, 0.3362], ["N", "8f", 0.2374, 0.293, 0.6023], ["F", "8f", 0.2342, 0.1055, 0.9735]], "relaxed_in": "r²SCAN", "starting_structure": "a guess, made by putting other elements into another crystal's structure, and relaxing or resizing it with learned potentials", "slab": {"atoms": 96, "thickness_A": 15.5, "surface_cell": {"a": 5.19, "b": 16.27, "gamma": 88.6}}}, "ground_state": {"method": "r²SCAN", "program": "dft", "energy_above_hull_meV_per_atom": 0, "magnetic_order": "none"}, "notes_on_the_results": {"notes": ["The lowest of the face's empty states lies only 0.91 eV under the vacuum level, and so may reach well outside the face."]}, "run_times": {"this_property": ["The learned potential PET-OMat, first guess at the structure, which DFT may not use (32 atoms): 13 s on 4 vCPUs (Intel Xeon).", "The learned potential PET-OMat, screening and relaxations of candidate slabs, 3 runs (at most 128 atoms): from 79 s (1 face) to 11 min (14 faces) on 16 vCPUs, summing to 14 min.", "r²SCAN relaxation in a fixed cell, 6 runs (cell with vacuum): from 20 s (64 atoms, 4 k-points, 6 steps) to 2.9 min (160 atoms, 4 k-points, 6 steps) on 16 vCPUs, summing to 6.8 min.", "r²SCAN single point, 12 runs: from 9 s (32 atoms, 40 k-points) to 3.1 min (160 atoms, 8 k-points, cell with vacuum) on 16 vCPUs, summing to 9.6 min.", "r²SCAN single point with band energies, 3 runs (cell with vacuum): from 2.5 min (64 atoms, 30 k-points, bands at 38 k-points) to 6.2 min (160 atoms, 8 k-points, bands at 22 k-points) on 16 vCPUs (Intel Xeon), summing to 12 min.", "r²SCAN single point with band energies, 2 runs (32 atoms, bands at 1 k-point): 35 s (20 k-points) and 43 s (30 k-points) on 4 vCPUs (Intel Xeon).", "HSE06 single point with band energies (32 atoms, 30 k-points, bands at 2 k-points): 70 s on 16 vCPUs (Intel Xeon).", "HSE06 single point, 3 runs (cell with vacuum): from 76 s (32 atoms, 12 k-points) to 2.4 min (96 atoms, 3 k-points) on 16 vCPUs (Intel Xeon), summing to 5.6 min.", "Together these used 13 vCPU-hours.", "These runs were for 3 cuts of its faces together."]}}